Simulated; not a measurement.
{"formula": "C4H32N2O20P4Zn", "space_group": "P-1", "property": "electric field gradients and quadrupole couplings", "method": {"name": "r²SCAN+rVV10", "program": "dft", "known_error": "In our tests on 74 crystals, 83 quadrupole couplings of various elements lay typically 10% from the measured ones, and within 25% four times in five, though small ones can be far off."}, "notes": ["The gradients are for atoms at rest. Vzz is the tensor's principal value of largest size. A coupling is the size of eQVzz/h, for the isotope's tabulated quadrupole moment Q (Stone, IAEA, INDC(NDS)-0833, 2021). A site's number counts its element's sites in the structure's order.", "Our tests had no ²H, and no ¹⁴N in a molecule. Where water or a CH₃, NH₃ or NH₄ group turns, a measured coupling is an average, and can be far smaller.", "The remaining notes are on the crystal's structure and ground state.", "In a crystal of molecules, the gap in r²SCAN+rVV10 was typically 35 to 45% narrower than by G₀W₀ in our tests."], "caution": "Some of these results are doubtful; see the notes after them.", "structure": {"cell": {"a": 5.6, "b": 9.28, "c": 10.592, "alpha": 96.63, "beta": 90.81, "gamma": 101.69}, "sites": [["N", "2i", 0.3929, 0.2887, 0.7226], ["H", "2i", 0.1299, 0.5923, 0.7687], ["H", "2i", 0.1876, 0.4528, 0.4528], ["H", "2i", 0.1686, 0.0162, 0.3484], ["H", "2i", 0.2003, 0.9145, 0.7906], ["H", "2i", 0.2088, 0.4777, 0.0352], ["H", "2i", 0.2327, 0.1904, 0.3842], ["H", "2i", 0.2183, 0.9449, 0.5703], ["H", "2i", 0.3023, 0.131, 0.1767], ["H", "2i", 0.3164, 0.2327, 0.0655], ["H", "2i", 0.3434, 0.8718, 0.9031], ["H", "2i", 0.3386, 0.1736, 0.6999], ["H", "2i", 0.372, 0.5691, 0.6677], ["H", "2i", 0.407, 0.5656, 0.8342], ["H", "2i", 0.4586, 0.9461, 0.6479], ["H", "2i", 0.5088, 0.3284, 0.6529], ["H", "2i", 0.5063, 0.3111, 0.8039], ["Zn", "1a", 0, 0, 0], ["C", "2i", 0.1819, 0.366, 0.736], ["C", "2i", 0.2788, 0.5336, 0.7523], ["P", "2i", 0.0086, 0.6924, 0.4117], ["P", "2i", 0.0218, 0.3072, 0.8786], ["O", "2i", 0.0139, 0.8582, 0.1328], ["O", "2i", 0.0874, 0.8575, 0.4269], ["O", "2i", 0.1805, 0.3501, 0.4817], ["O", "2i", 0.1785, 0.8756, 0.8735], ["O", "2i", 0.2003, 0.6247, 0.106], ["O", "2i", 0.2041, 0.6017, 0.4118], ["O", "2i", 0.2199, 0.3755, 0.9896], ["O", "2i", 0.2717, 0.1086, 0.3273], ["O", "2i", 0.3063, 0.9837, 0.6524], ["O", "2i", 0.3356, 0.1351, 0.0849]], "relaxed_in": "r²SCAN+rVV10", "starting_structure": "a measured one from the Crystallography Open Database"}, "values": {"sites": {"N": {"Vzz_1e21_V_per_m2": 3.15, "asymmetry": 0.27, "Vzz_axis": "towards a neighbouring C", "isotope": "14N", "quadrupole_coupling_size_MHz": 1.56, "highest_NQR_line_MHz": 1.27}, "H1": {"Vzz_1e21_V_per_m2": 2.76, "asymmetry": 0.03, "isotope": "2H", "quadrupole_coupling_size_MHz": 0.191, "highest_NQR_line_MHz": 0.144}, "H2": {"Vzz_1e21_V_per_m2": 1.99, "asymmetry": 0.16, "isotope": "2H", "quadrupole_coupling_size_MHz": 0.138, "highest_NQR_line_MHz": 0.109}, "H3": {"Vzz_1e21_V_per_m2": 3.35, "asymmetry": 0.12, "isotope": "2H", "quadrupole_coupling_size_MHz": 0.231, "highest_NQR_line_MHz": 0.181}, "H4": {"Vzz_1e21_V_per_m2": 3.11, "asymmetry": 0.14, "isotope": "2H", "quadrupole_coupling_size_MHz": 0.215, "highest_NQR_line_MHz": 0.169}, "H5": {"Vzz_1e21_V_per_m2": 2.01, "asymmetry": 0.16, "isotope": "2H", "quadrupole_coupling_size_MHz": 0.139, "highest_NQR_line_MHz": 0.11}, "H6": {"Vzz_1e21_V_per_m2": 3.59, "asymmetry": 0.12, "isotope": "2H", "quadrupole_coupling_size_MHz": 0.248, "highest_NQR_line_MHz": 0.193}, "H7": {"Vzz_1e21_V_per_m2": 3.21, "asymmetry": 0.11, "isotope": "2H", "quadrupole_coupling_size_MHz": 0.222, "highest_NQR_line_MHz": 0.172}, "H8": {"Vzz_1e21_V_per_m2": 2.77, "asymmetry": 0.1, "isotope": "2H", "quadrupole_coupling_size_MHz": 0.191, "highest_NQR_line_MHz": 0.148}, "H9": {"Vzz_1e21_V_per_m2": 3.54, "asymmetry": 0.08, "isotope": "2H", "quadrupole_coupling_size_MHz": 0.245, "highest_NQR_line_MHz": 0.189}, "H10": {"Vzz_1e21_V_per_m2": 3.44, "asymmetry": 0.12, "isotope": "2H", "quadrupole_coupling_size_MHz": 0.238, "highest_NQR_line_MHz": 0.186}, "H11": {"Vzz_1e21_V_per_m2": 2.23, "asymmetry": 0.06, "isotope": "2H", "quadrupole_coupling_size_MHz": 0.154, "highest_NQR_line_MHz": 0.118}, "H12": {"Vzz_1e21_V_per_m2": 2.73, "asymmetry": 0.04, "isotope": "2H", "quadrupole_coupling_size_MHz": 0.188, "highest_NQR_line_MHz": 0.143}, "H13": {"Vzz_1e21_V_per_m2": 2.77, "asymmetry": 0.04, "isotope": "2H", "quadrupole_coupling_size_MHz": 0.192, "highest_NQR_line_MHz": 0.146}, "H14": {"Vzz_1e21_V_per_m2": 3.23, "asymmetry": 0.12, "isotope": "2H", "quadrupole_coupling_size_MHz": 0.223, "highest_NQR_line_MHz": 0.174}, "H15": {"Vzz_1e21_V_per_m2": 2.52, "asymmetry": 0.06, "isotope": "2H", "quadrupole_coupling_size_MHz": 0.174, "highest_NQR_line_MHz": 0.133}, "H16": {"Vzz_1e21_V_per_m2": 2.62, "asymmetry": 0.06, "isotope": "2H", "quadrupole_coupling_size_MHz": 0.181, "highest_NQR_line_MHz": 0.138}, "Zn": {"Vzz_1e21_V_per_m2": 2.91, "asymmetry": 0.37, "isotope": "67Zn", "quadrupole_coupling_size_MHz": 8.6, "highest_NQR_line_MHz": 2.51}, "C1": {"Vzz_1e21_V_per_m2": 3.63, "asymmetry": 0.19}, "C2": {"Vzz_1e21_V_per_m2": 1.46, "asymmetry": 0.22}, "P1": {"Vzz_1e21_V_per_m2": 4.21, "asymmetry": 0.69}, "P2": {"Vzz_1e21_V_per_m2": 4.28, "asymmetry": 0.66}, "O1": {"Vzz_1e21_V_per_m2": 8.27, "asymmetry": 0.16, "isotope": "17O", "quadrupole_coupling_size_MHz": 5.12, "highest_NQR_line_MHz": 1.53}, "O2": {"Vzz_1e21_V_per_m2": 7.57, "asymmetry": 0.13, "isotope": "17O", "quadrupole_coupling_size_MHz": 4.69, "highest_NQR_line_MHz": 1.4}, "O3": {"Vzz_1e21_V_per_m2": 10.2, "asymmetry": 0.79, "isotope": "17O", "quadrupole_coupling_size_MHz": 6.32, "highest_NQR_line_MHz": 1.73}, "O4": {"Vzz_1e21_V_per_m2": -12.5, "asymmetry": 0.77, "isotope": "17O", "quadrupole_coupling_size_MHz": 7.76, "highest_NQR_line_MHz": 2.13}, "O5": {"Vzz_1e21_V_per_m2": 7.97, "asymmetry": 0.32, "isotope": "17O", "quadrupole_coupling_size_MHz": 4.94, "highest_NQR_line_MHz": 1.45}, "O6": {"Vzz_1e21_V_per_m2": 8.06, "asymmetry": 0.3, "isotope": "17O", "quadrupole_coupling_size_MHz": 4.99, "highest_NQR_line_MHz": 1.47}, "O7": {"Vzz_1e21_V_per_m2": 10.5, "asymmetry": 0.8, "isotope": "17O", "quadrupole_coupling_size_MHz": 6.47, "highest_NQR_line_MHz": 1.77}, "O8": {"Vzz_1e21_V_per_m2": -12.5, "asymmetry": 0.86, "isotope": "17O", "quadrupole_coupling_size_MHz": 7.71, "highest_NQR_line_MHz": 2.09}, "O9": {"Vzz_1e21_V_per_m2": -11.8, "asymmetry": 0.83, "isotope": "17O", "quadrupole_coupling_size_MHz": 7.29, "highest_NQR_line_MHz": 1.98}, "O10": {"Vzz_1e21_V_per_m2": 10.5, "asymmetry": 0.95, "isotope": "17O", "quadrupole_coupling_size_MHz": 6.51, "highest_NQR_line_MHz": 1.74}}}, "ground_state": {"method": "r²SCAN+rVV10", "program": "dft", "energy_above_hull_meV_per_atom": 66, "magnetic_order": "none"}, "notes_on_the_results": {"notes": ["By Löwdin's projections, N's p orbital along the axis of Vzz holds 1.25 electrons, and the two across it 1.43 each on average. These counts move charge from anions to cations, so they compare only between sites with like neighbours, and to about 0.03 electron. In our tests an imbalance of under 0.2 electron followed the gradient poorly.", "Where the asymmetry is near 1, Vzz's sign and axis say little."]}, "run_times": {"this_property": ["r²SCAN+rVV10 single point with electric field gradients (63 atoms, 84 k-points): 49 s on 16 vCPUs (Intel Xeon).", "r²SCAN+rVV10 single point (63 atoms, 84 k-points): 58 s on 16 vCPUs (Intel Xeon).", "Together these used 29 vCPU-minutes."]}}